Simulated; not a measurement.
{"formula": "NaInO2", "space_group": "R-3m", "property": "relaxed structure and ground state", "method": {"name": "rev-vdW-DF2", "program": "VASP 6.6.1", "in_general": "The crystal is relaxed with density functional theory in VASP, a plane-wave PAW code, using rev-vdW-DF2, a nonlocal van der Waals functional, with spin. DFT starts from a learned potential's guess (PET-MAD or PET-OMat) where that lies near the starting structure, and from the starting structure too where the guess goes far. A few collinear magnetic orders are tried wherever a moment survives, and the relaxation keeps the starting symmetry unless such an order lowers it. All this is at 0 K, for perfectly ordered crystals, without zero-point energy, spin–orbit coupling or a Hubbard U. VASP gives the energies, forces and stresses, and our own optimiser moves the atoms and the cell, with the stress corrected for the finite cutoff."}, "structure": {"cell": {"a": 3.261, "c": 16.404}, "sites": [["Na", "3a", 0, 0, 0], ["In", "3b", 0, 0, 0.5], ["O", "6c", 0, 0, 0.2386]], "relaxed_in": "rev-vdW-DF2", "starting_structure": "a calculated one from the Materials Project", "before_relaxation": {"space_group": "R-3m", "cell": {"a": 3.246, "c": 16.278}, "sites": [["Na", "3a", 0, 0, 0], ["In", "3b", 0, 0, 0.5], ["O", "6c", 0, 0, 0.2384]]}}, "values": {"volume_Å3_per_atom": 12.59, "density_g_per_cm3": 5.6, "formation_energy_eV_per_atom": -1.771, "band_gap_eV": 2.0, "least_direct_gap_eV": 2.07, "magnetic_order": "none"}, "notes_on_the_results": {"notes": ["Relaxed NaInO₂: space group R-3m, 4 atoms in the primitive cell, 12.59 Å³ per atom, 5.60 g/cm³", "Neighbours: Na has 6 O at 2.44 Å [NaO₆ octahedron, angles 84 to 96°]. In has 6 O at 2.22 Å [InO₆ octahedron, angles 86 to 94°]. O has 3 In at 2.22 Å and 3 Na at 2.44 Å. The shortest Na–Na distance is 3.26 Å, In–In 3.26 Å and Na–In 3.32 Å.", "Formation energy: −1.771 eV per atom, from bcc Na (space group Im-3m), tetragonal In (space group I4/mmm) and O₂ molecules.", "Magnetism: no moments survive from a start with parallel spins.", "Band gap (rev-vdW-DF2): 2.00 eV, indirect, from the zone-boundary point k = (0, 0, 1.5) to Γ. The least direct gap is 2.07 eV, at Γ. Here k is in the reciprocal axes of the conventional cell."]}, "run_times": {"this_calculation": ["VASP, rev-vdW-DF2 single point, 2 runs (4 atoms): 20 s (108 k-points, spin-polarised, light settings) and 22 s (400 k-points) on 16 vCPUs.", "The learned potential PET-OMat, finite-difference Hessian to precondition DFT's relaxation (4 atoms): 11 s on 4 vCPUs (Intel Xeon).", "VASP, rev-vdW-DF2 relaxation (4 atoms, 108 k-points, 3 steps): 44 s on 16 vCPUs (AMD EPYC).", "VASP, rev-vdW-DF2 single point with band energies (4 atoms, 196 k-points, bands at 168 k-points): 47 s on 16 vCPUs (AMD EPYC).", "Together these used 36 vCPU-minutes."]}}